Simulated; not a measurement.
{"material": "amorphous Si₇₁B₂₃Zr₆ oxide", "family": "silicate glasses and oxynitrides", "design": {"base": "Si", "second": "B", "second_percent": 23, "third": "Zr", "third_percent": 6, "fourth": null, "fourth_percent": 0, "nitrogen": 0}, "nominal_atomic_percent": {"B": 7.97, "O": 65.34, "Si": 24.61, "Zr": 2.08}, "method": "One cell of this glass, which learned potentials quenched from the melt and DFT then relaxed. One cell's values scatter about the glass's. Springs kept the hot anions from pairing. So fast a quench leaves more disorder than a real glass has, and the composition may really crystallise or unmix. VASP then calculated the cells in r²SCAN+rVV10 at one k-point, without spin. A cell counts as relaxed if no force is over 0.15 eV/Å. A learned potential proposes how the ions follow a strain or a field, and directions in which it slides are pinned. That can leave one cell's modulus a fifth too high. The moduli are Voigt's averages, an upper bound. Neighbours are counted within 1.32 times the cation's usual distance to its three nearest anions, and their means are over the cations. The mean bond length averages each kind of bond's median. The formation energy is from the elements' crystals and molecules, whose runs had their own cutoff and k-meshes, with no correction. The electrons' responses are plain r²SCAN's. The spectrum is of independent electrons on a finer mesh, with the empty bands raised by HSE06's shift. Tauc's line is fitted where α is 30,000 to 100,000 per cm, and no gap is given where it ends well below the cells' lowest transitions. The index is at 633 nm, from ε∞ in a finite field, with that spectrum's dispersion.", "check_against_measurements": {"summary": "Against measurements on dense films and bulk glasses of oxides and oxynitrides, this method's mean error, and its root-mean-square error in a change, were: density 1% low and 5% (45 cases); Young's modulus 18% low and 21% (29 cases); index 1% high and 3% (34 cases); dielectric constant κ 3% low and 37% (76 cases); Tauc gap 13% low and 23% (31 cases, and 1 with no value). Over amorphous materials of all sorts, they were 1% high and 2% for 50 bond lengths, and 1% high and 13% for 53 coordination numbers. No formation energy or thermal conductivity was compared.", "properties": {"density": {"bar": "met", "least_change_taken_as_resolved": "12%"}, "Young's modulus": {"bar": "missed, with an error in a change of 21% (23% among films), against a bar of 11% and 64% for predicting no change", "least_change_taken_as_resolved": "26%"}, "refractive index": {"bar": "missed, with an error in a change of 4.1% among films, against a bar of 3.5% and 19% for predicting no change", "least_change_taken_as_resolved": "7%"}, "dielectric constant κ": {"bar": "missed, with an error in a change of 37% (45% among films), against a bar of 15% and 90% for predicting no change", "least_change_taken_as_resolved": "57%"}, "Tauc gap": {"bar": "missed, with an error in a change of 23%, against a bar of 9% and 39% for predicting no change", "least_change_taken_as_resolved": "26%"}, "mean bond length": {"bar": "missed, with an error in a change of 2.7% among films, against a bar of 2% and 22% for predicting no change", "least_change_taken_as_resolved": "4%"}, "mean coordination number": {"bar": "missed, with an error in a change of 13% (15% among films), against a bar of 10% and 69% for predicting no change", "least_change_taken_as_resolved": "17%"}}}, "atoms_in_the_cell": {"B": 8, "O": 64, "Si": 24, "Zr": 2}, "density_g_per_cm3": 2.223, "youngs_modulus_gpa": 48.286, "mean_coordination": 3.824, "mean_bond_length_angstrom": 1.603, "formation_energy_ev_per_atom": -2.911, "static_dielectric_constant": 3.914, "refractive_index": 1.479, "bulk_modulus_gpa": 35.8, "shear_modulus_gpa": 18.932, "electronic_dielectric_constant": 2.162, "hse06_gap_between_levels_at_gamma_ev": 6.37, "failures": [], "structure_from_the_learned_potential": {"cubic_cell_side_angstrom": 11.367, "positions_angstrom": {"B": [[2.311, 7.144, 4.002], [10.633, 7.611, 6.084], [2.811, 6.063, 9.153], [2.48, 0.338, 6.031], [1.852, 1.456, 8.355], [5.091, 10.244, 8.054], [6.341, 0.366, 0.058], [1.247, 10.585, 9.345]], "O": [[7.331, 2.519, 5.02], [2.868, 1.616, 2.798], [1.383, 9.801, 8.227], [10.588, 10.694, 7.002], [5.72, 10.968, 0.978], [5.386, 8.835, 8.005], [11.324, 5.11, 3.186], [3.832, 9.289, 0.428], [0.344, 8.458, 6.158], [2.384, 1.144, 7.132], [5.356, 1.443, 3.533], [6.574, 6.709, 6.947], [10.497, 6.764, 5.039], [5.884, 7.189, 4.491], [11.083, 7.861, 0.346], [3.488, 0.561, 5.144], [6.183, 4.443, 10.571], [3.959, 10.635, 2.835], [5.472, 8.578, 2.309], [9.665, 3.667, 4.621], [4.652, 5.951, 2.612], [4.762, 5.185, 5.824], [0.774, 2.82, 3.695], [8.593, 3.854, 6.982], [6.033, 1.713, 11.267], [1.684, 2.759, 8.71], [3.222, 3.533, 4.534], [7.352, 5.078, 5.031], [2.414, 6.043, 4.811], [5.214, 3.628, 1.533], [7.04, 11.32, 4.758], [2.656, 4.162, 2.127], [0.812, 10.019, 10.513], [10.382, 8.551, 9.298], [9.671, 10.026, 0.021], [10.033, 2.942, 2.178], [9.221, 6.101, 9.083], [5.628, 11.073, 7.117], [1.494, 0.553, 9.32], [7.335, 11.186, 10.661], [4.313, 10.508, 9.104], [9.963, 7.158, 2.516], [11.167, 4.243, 7.601], [2.364, 4.405, 6.78], [10.354, 5.299, 0.462], [9.652, 7.584, 7.002], [1.126, 7.455, 3.415], [2.841, 7.397, 9.423], [1.624, 5.434, 9.004], [9.346, 3.462, 9.477], [4.014, 5.343, 9.048], [10.216, 1.87, 7.477], [8.155, 0.245, 7.12], [1.596, 10.695, 5.775], [7.258, 9.223, 6.25], [9.588, 0.174, 9.324], [8.478, 6.859, 0.27], [7.827, 3.402, 0.816], [3.4, 7.922, 3.739], [7.829, 1.475, 2.654], [3.911, 5.411, 0.19], [7.841, 8.307, 8.658], [9.229, 1.2, 0.42], [5.545, 7.093, 10.305]], "Si": [[11.085, 6.655, 3.55], [8.257, 3.79, 5.415], [7.03, 10.825, 6.287], [0.618, 9.91, 6.805], [4.068, 4.792, 1.661], [3.923, 0.686, 3.593], [4.975, 5.596, 10.336], [9.311, 7.603, 8.576], [6.238, 3.233, 0.363], [9.95, 6.833, 0.925], [2.325, 3.05, 3.28], [4.869, 7.427, 3.265], [6.81, 8.214, 7.432], [8.95, 11.33, 10.781], [6.137, 6.0, 5.557], [6.892, 1.371, 3.986], [9.633, 0.4, 7.732], [8.764, 2.213, 1.56], [1.359, 4.18, 8.013], [9.822, 3.389, 7.949], [10.764, 3.638, 3.441], [3.219, 4.819, 5.505], [4.721, 9.864, 1.638], [10.853, 9.108, 10.74]], "Zr": [[4.249, 8.617, 9.997], [8.785, 5.026, 10.668]]}}, "structure_relaxed_by_dft": {"cubic_cell_side_angstrom": 11.368, "positions_angstrom": {"B": [[2.31, 7.15, 3.991], [10.638, 7.61, 6.083], [2.796, 6.051, 9.167], [2.492, 0.341, 6.029], [1.861, 1.454, 8.355], [5.086, 10.264, 8.057], [6.349, 0.367, 0.053], [1.265, 10.579, 9.346]], "O": [[7.329, 2.522, 5.016], [2.861, 1.615, 2.8], [1.411, 9.795, 8.225], [10.615, 10.697, 7.018], [5.738, 10.968, 0.98], [5.394, 8.849, 8.026], [11.311, 5.114, 3.176], [3.845, 9.28, 0.435], [0.352, 8.453, 6.164], [2.396, 1.142, 7.133], [5.356, 1.453, 3.521], [6.557, 6.708, 6.969], [10.498, 6.766, 5.034], [5.875, 7.202, 4.512], [11.076, 7.851, 0.337], [3.501, 0.563, 5.14], [6.181, 4.441, 10.566], [3.976, 10.637, 2.835], [5.491, 8.578, 2.31], [9.662, 3.673, 4.627], [4.655, 5.951, 2.633], [4.755, 5.188, 5.83], [0.772, 2.832, 3.706], [8.577, 3.848, 6.988], [6.034, 1.715, 11.263], [1.67, 2.76, 8.698], [3.211, 3.533, 4.545], [7.347, 5.087, 5.036], [2.417, 6.048, 4.8], [5.23, 3.64, 1.537], [7.035, 11.321, 4.756], [2.664, 4.164, 2.129], [0.831, 10.001, 10.511], [10.391, 8.56, 9.291], [9.679, 10.023, 0.012], [10.028, 2.943, 2.185], [9.241, 6.099, 9.089], [5.639, 11.082, 7.12], [1.505, 0.549, 9.325], [7.342, 11.191, 10.65], [4.288, 10.524, 9.097], [9.952, 7.166, 2.513], [11.153, 4.248, 7.599], [2.345, 4.44, 6.787], [10.348, 5.294, 0.468], [9.655, 7.583, 7.002], [1.119, 7.455, 3.404], [2.836, 7.393, 9.427], [1.604, 5.425, 9.028], [9.332, 3.445, 9.478], [3.996, 5.318, 9.059], [10.215, 1.874, 7.465], [8.173, 0.231, 7.109], [1.605, 10.696, 5.773], [7.256, 9.219, 6.26], [9.596, 0.178, 9.323], [8.459, 6.849, 0.264], [7.829, 3.396, 0.815], [3.4, 7.931, 3.729], [7.825, 1.473, 2.651], [3.933, 5.429, 0.201], [7.85, 8.304, 8.666], [9.228, 1.194, 0.423], [5.54, 7.098, 10.274]], "Si": [[11.078, 6.66, 3.542], [8.249, 3.795, 5.416], [7.036, 10.823, 6.286], [0.637, 9.904, 6.807], [4.078, 4.799, 1.67], [3.924, 0.689, 3.589], [4.974, 5.598, 10.329], [9.321, 7.603, 8.576], [6.241, 3.234, 0.358], [9.936, 6.833, 0.923], [2.323, 3.053, 3.282], [4.877, 7.434, 3.271], [6.808, 8.214, 7.448], [8.957, 11.329, 10.777], [6.13, 6.006, 5.569], [6.887, 1.372, 3.984], [9.646, 0.399, 7.73], [8.765, 2.209, 1.562], [1.343, 4.185, 8.015], [9.814, 3.387, 7.945], [10.761, 3.642, 3.446], [3.211, 4.826, 5.508], [4.739, 9.867, 1.641], [10.864, 9.104, 10.738]], "Zr": [[4.233, 8.625, 9.992], [8.789, 5.016, 10.667]]}}, "run_times": ["melt and quench on the learned potential PET-MAD-S 1.6 (with VASP's single points, to correct its pressure), 6 runs (98 to 101 atoms): 5,434 to 7,959 s each on 4 vCPUs (AMD EPYC).", "r²SCAN+rVV10 relaxation in VASP, 6 runs (98 to 101 atoms): 257 to 678 s each on 16 vCPUs (AMD EPYC).", "r²SCAN response to a field in VASP, 4 runs (98 to 101 atoms): 942 to 2,380 s each on 16 vCPUs (AMD EPYC, Intel Xeon).", "r²SCAN+rVV10 force constants in VASP, 4 runs (98 to 101 atoms): 467 to 914 s each on 16 vCPUs (AMD EPYC).", "r²SCAN+rVV10 elastic constants in VASP, 6 runs (98 to 101 atoms): 638 to 1,311 s each on 16 vCPUs (AMD EPYC, Intel Xeon).", "HSE06 levels in VASP, 4 runs (98 to 101 atoms): 156 to 249 s each on 16 vCPUs (AMD EPYC).", "r²SCAN optical spectrum in VASP, 4 runs (98 to 101 atoms): 355 to 847 s each on 16 vCPUs (AMD EPYC, Intel Xeon).", "r²SCAN response to a field in VASP (again, by damped steps, as the Born charges had missed their sum rule) (98 atoms): 1,078 s on 16 vCPUs (Intel Xeon)."]}